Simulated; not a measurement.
{"formula": "PbMoCl6", "space_group": "C2/c", "property": "a calculation that gave no result", "of": {"calculation": "magnetocrystalline anisotropy", "settings": {"functional": "r2SCAN", "self-consistent": false}}, "method": {"name": "magnetocrystalline anisotropy, for the crystal as relaxed in r²SCAN+U+rVV10 (U = 2.7 eV on Mo)", "program": "dft"}, "notes": ["The remaining notes are on the crystal's structure and ground state.", "r²SCAN+U+rVV10 can choose the wrong magnetic order, or give one to a crystal that really has none."], "caution": "The crystal's structure or ground state is in some doubt; see the notes after the results.", "structure": {"cell": {"a": 9.847, "b": 8.295, "c": 10.033, "beta": 88.84}, "sites": [["Pb", "4e", 0, 0.0242, 0.25], ["Mo", "4c", 0.25, 0.25, 0], ["Cl", "8f", 0.0351, 0.3276, 0.0877], ["Cl", "8f", 0.1719, 0.2824, 0.7787], ["Cl", "8f", 0.1767, 0.0301, 0.5016]], "relaxed_in": "r²SCAN+U+rVV10 (U = 2.7 eV on Mo)", "starting_structure": "a calculated one from the Alexandria database"}, "ground_state": {"method": "r²SCAN+U+rVV10", "program": "dft", "energy_above_hull_meV_per_atom": 1, "magnetic_order": "antiferromagnetic"}, "notes_on_the_results": {"notes": ["The anisotropy is not settled, since second variation couldn't be solved, and self-consistent runs alone aren't made for an order of so low a symmetry. The finest k-mesh has 48 points, with a smearing of 0.05 eV.", "The remaining notes are on the crystal's structure and ground state.", "The crystal's relaxation moved far from the starting structure.", "The gap in r²SCAN+U+rVV10 may be too narrow, but a U on Mo or W can also open a gap in a crystal that is really a metal."]}, "run_times": {"this_calculation": ["r²SCAN single point with force-theorem magnetic anisotropy, stopped by an error (16 atoms, 30 k-points, spin-polarised): 23 s on 16 vCPUs (AMD EPYC).", "r²SCAN single point, 2 runs (16 atoms, spin-polarised): 31 s (48 k-points) and 34 s (30 k-points) on 16 vCPUs (Intel Xeon).", "pymatgen, Ewald sums of magnetic dipoles: 1 s on 4 vCPUs (AMD EPYC).", "Together these used 24 vCPU-minutes."]}}